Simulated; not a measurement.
{"formula": "MnFe2PtN", "space_group": "P4/mmm", "property": "core-level shift in X-ray photoemission", "of": {"line": "Fe 2p", "reference": "LaFePO, in space group 129"}, "method": {"name": "r²SCAN without spin–orbit coupling, with a core electron lifted to the Fermi level on one atom in a supercell of 40 atoms, and the valence electrons relaxed (ΔSCF). Our own script subtracts the reference crystal's result", "program": "VASP 6.6.1", "known_error": "Our only tests on magnets were ten lines of Fe, Co, Ni, NiO, Co₃Sn₂S₂, CuBi₂O₄ and VN (to which r²SCAN gives moments), of which divalent Cu's lay 1.5 eV below the measured one, and the others from 0.7 below to 0.4 above, while in ionic oxides without moments most lines were about 1 eV too high."}, "notes": ["A positive shift is a higher binding energy than the reference's. The initial-state part is from the level's depth in the ground state, and the screening part is positive where the hole is screened less well than in the reference. Satellites, vibrations and surfaces are left out.", "The level's depth is from the crystal's own cell, and the screening part from two runs of the supercell with the same settings, with the hole and without. There the hole's atom is a species of its own, and the others may have softer PAW files.", "The reference was calculated at its structure as relaxed in r²SCAN.", "The remaining notes are on the crystal's structure and ground state.", "r²SCAN can give a metal moments that are too large, or that the real one lacks, and can choose the wrong order."], "caution": "Some of these results are doubtful; see the notes after them.", "structure": {"cell": {"a": 3.845, "c": 3.991}, "sites": [["Mn", "1a", 0, 0, 0], ["Fe", "2e", 0, 0.5, 0.5], ["Pt", "1c", 0.5, 0.5, 0], ["N", "1b", 0, 0, 0.5]], "relaxed_in": "r²SCAN", "starting_structure": "a calculated one from the Alexandria database"}, "values": {"binding_energy_from_the_fermi_level_eV": 707.24, "binding_energy_shift_eV": 0.44, "initial_state_part_eV": 0.96, "screening_part_eV": -0.52, "counted_from": "the Fermi level", "reference_counted_from": "the Fermi level"}, "ground_state": {"method": "r²SCAN", "program": "our DFT code", "energy_above_hull_meV_per_atom": 42, "magnetic_order": "ferromagnetic"}, "notes_on_the_results": {"notes": ["The spins were started in the crystal's ferromagnetic order. The reference, LaFePO, is calculated with no moments allowed, so any shift includes what the moments themselves do. The calculated moment on Fe, if it is real, would split the line into a multiplet. That is left out, since the level is averaged over both spins, so a spectrum's tallest peak may lie elsewhere. The hole changes its atom's valence moment from 2.7 to 1.6 μB. A real line then has satellites, and this is the energy of its best screened part."]}, "run_times": {"this_property": ["VASP, r²SCAN ground state with its core levels, 2 runs: 2.0 min (5 atoms, 1,458 k-points, spin-polarised) and 13 min (8 atoms, 648 k-points) on 16 vCPUs.", "VASP, r²SCAN ΔSCF core-level binding energy from a ground state and a core-hole run, 2 runs: 32 min (40 atoms, 45 k-points, spin-polarised) and 51 min (64 atoms, 3×3×3 k-mesh) on 16 vCPUs.", "Together these used 26 vCPU-hours.", "Its runs, timed or not, include those on its reference."]}}